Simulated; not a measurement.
{"subject": "A step of wet etching: the Ge–Ge bond of GeH₂–Ge on an edge of a ten-atom cage cut from germanium and capped with H, as on a (100) face, attacked in water by H₂O₂, as an oxidant, with 3 further water molecules", "context": "The cluster is a free molecule that stands for one site of germanium, with no lattice to hold it. The etchant is met in peroxide baths. Clusters and etchants are crossed systematically, so this needn't be a workable etch, and one step's rate isn't a film's etch rate.", "cluster_smiles": "[GeH2]1[GeH]2[GeH2][GeH]3[GeH2][GeH]1[GeH2][GeH:2]([GeH2]2)[GeH2:1]3", "etchant_smiles": "[OH:3][OH:4]", "numbered_atoms": "1 is the centre, 2 leaves it, and 3 or an atom like it attacks, and parts from 4. Protons on N, O, S and halogens are free to move, so the names are of the starting forms.", "total_charge": 0, "method": {"search": "A learned potential (OrbMol-v2), with a correction for the solvent that we fitted to DFT, searched at random for the complexes, intermediates and saddles, with protons passing directly or by way of the other molecules. It kept only paths on which the named etchant breaks the named bond, though a water may bind the centre too, and which leave the cluster's other bonds whole. So an attack by another of the molecules, on another bond or on a capping group may be faster. Most of that search ran on a quicker network that we taught to copy the potential, which then refined the lowest. All structures are closed shells, so no path by way of radicals, or of the solid's own electrons and holes, was searched.", "structures_and_vibrations": "B3LYP-D4 in PySCF, in a C-PCM continuum of water with SMD's radii (but at least 2 Å for metals), then converged the lowest candidates, followed each saddle downhill to both its ends by relaxations in short steps, and gave the vibrations, by differences of its forces. Its basis is def2-SVP on H to F, and def2-TZVP on heavier atoms without the main groups' f functions, with diffuse functions on N, chalcogens and halogens. Every structure, vibration and energy here is from DFT or beyond. ", "energies": "Final energies are single points by PySCF, in the def2-TZVPD basis with density fitting, in SMD's continuum of water at 25 °C, with SMD18's radii for Br and I and at least 2 Å for each metal. Elements past Kr have def2's scalar-relativistic core potentials, and there is no other relativity, no spin–orbit coupling and no counterpoise correction. The second continuum is C-PCM, with 1.2 times the van der Waals radii (1.32 Å for H, and at least 2.4 Å for metals) and no surface tensions. The values in a vacuum are on the same structures. There most ions with two or more negative charges don't bind their last electrons, which only the basis holds in.", "charges_and_bond_orders": "Charges, Wiberg's bond orders (both in intrinsic atomic orbitals) and frontier levels are ωB97M-V's in SMD. Atoms are numbered by their lines in that point's own structure, and angles are in degrees.", "free_energies": "A free energy adds to each method's energy the zero-point and thermal terms of a rigid rotor and harmonic oscillator, with Grimme's free-rotor entropy for soft modes, at 1 mol/L. Each state is the lowest arrangement that was found for it, with no symmetry number or entropy of conformers, so values are for one bond. Changes of conformer and of hydrogen bonds, the moves of protons away from an intermediate's centre or within the reactants' and products' complexes, and a metal's uptake of water are all taken to be fast.", "barriers_and_rates": "The barrier is the largest rise in free energy along the path, from the separate reactants, their complex, or any intermediate that is reached before that rise's top. B3LYP-D4, with estimated thermal terms, judges which minima off the path are so reached. But where such a minimum seemed deep enough to raise the barrier, and its way in lay within about 30 kJ/mol of that top, ωB97M-V at 25 °C settles it for all methods. Every method's barrier is along the path that is lowest by ωB97M-V, which needn't be its own lowest. Rates are Eyring's, with no tunnelling or recrossing. The continuum is that of pure water at 25 °C at every temperature, which is a rough stand-in for a hot or concentrated bath, and its own entropy is counted in the energy. Bringing molecules together costs a gas's entropy here, so a barrier from the separate reactants probably grows too fast with temperature, by roughly 15 kJ/mol in 100 K, and these rates give no reliable activation energy."}, "known_errors": "These calculations missed their check against measurements, in every method. On 31 measured rates of molecules in water, ωB97M-V's barriers are 13 kJ/mol (17%) off on average, which is over a hundredfold in rate. It orders 49 of 53 clearly different pairs of molecules' rates rightly, but its differences are about as far off as the measured ones are large. Against 19 etch rates of Si, Ge and their compounds, each taken as one site's barrier, it's 27 kJ/mol (30%) off, and orders only 16 of 21 clear pairs rightly, so it doesn't predict selectivities. Its 22 activation energies are 30 kJ/mol (51%) too low on average. No molecule tested an oxidation, fluoride's attack on Si, or any bond of Si or Ge but Si–O, and nothing tested HfO₂, ZrO₂, a low-k film or any III–V compound but AlN. For bonds of Ge, ωB97M-V rightly makes SiGe slower than Si in TMAH, but with a barrier 40 kJ/mol (46%) too high. That of Ge in H₂O₂ is 57 (83%) too high, which wrongly makes it slower than Si there, though it really etches far faster. In our oxidations by peroxides, ωB97M-V is on average 14 kJ/mol (about 12% of the barrier) above CCSD(T) at 100 highest saddles whose O–O is over 1.7 Å, by up to 49, but on average level with it at 292 shorter ones. So a barrier with a long O–O is probably too high, and its choice between two mechanisms with unlike O–O lengths is unreliable. The products' complex is the lowest oxidised form that was found, which may lie further steps beyond the last saddle. In our own tests, three new searches in place of the one, with an earlier and less thorough way of following them up, moved 102 barriers by 4 kJ/mol (6%) on average, 13 of them by over 10, and by at most 26. Converging and vibrating the structures again in a triple-zeta basis on every atom moved 21 smaller cases' barriers by 1.2 kJ/mol (1.4%) on average, and by at most 4. The forces leave out the grid's response. Adding it, on a finer grid, moved 34 structures' free energies by 0.3 kJ/mol on average (0.4% of a typical barrier), and by at most 3.", "separate_reactants": {"about": "The zero of every level is the cluster alone at 1 mol/L, and the etchant together with its waters at 1 mol/L, each in the continuum.", "cluster": {"centre": "Ge10", "centre's_charge": 0.17, "centre's_neighbours": [{"atoms": "Ge10–Ge8", "group": "GeH(Ge)(Ge), which leaves", "length_ang": 2.441, "bond_order": 0.98, "charge": 0.04}, {"atoms": "Ge10–Ge4", "group": "GeH(Ge)(Ge)", "length_ang": 2.441, "bond_order": 0.98, "charge": 0.04, "angle_from_the_leaving_atom": 110}, {"atoms": "Ge10–H25", "group": "H", "length_ang": 1.55, "bond_order": 0.96, "charge": -0.08, "angle_from_the_leaving_atom": 110}, {"atoms": "Ge10–H26", "group": "H", "length_ang": 1.55, "bond_order": 0.96, "charge": -0.08, "angle_from_the_leaving_atom": 110}], "highest_filled_eV": -8.899, "lowest_empty_eV": 0.932}, "etchant_with_its_waters": {"molecules": "H₂O₂ + 3 H₂O", "highest_filled_eV": -10.452}}, "mechanism": "oxidation in one step", "lowest_path_found": [{"point": "the reactants' complex", "molecules": "Ge₁₀H₁₆ + H₂O₂ + 3 H₂O", "free_energy_at_25_C_kJ_per_mol": {"ωB97M-V": 22.4, "PBE0-D3(BJ)": 22.0, "r²SCAN-D4": 23.1, "LC-ωPBE-D3(BJ)": 21.2, "ωB97M-V in C-PCM": 40.7}, "energy_without_thermal_terms_by_ωB97M-V_kJ_per_mol": -30.3, "centre": "Ge10", "centre's_charge": 0.17, "centre's_neighbours": [{"atoms": "Ge10–Ge8", "group": "GeH(Ge)(Ge), which leaves", "length_ang": 2.44, "bond_order": 0.98, "charge": 0.04}, {"atoms": "Ge10–Ge4", "group": "GeH(Ge)(Ge)", "length_ang": 2.442, "bond_order": 0.98, "charge": 0.04, "angle_from_the_leaving_atom": 110}, {"atoms": "Ge10–H30", "group": "H", "length_ang": 1.547, "bond_order": 0.96, "charge": -0.07, "angle_from_the_leaving_atom": 111}, {"atoms": "Ge10–H31", "group": "H", "length_ang": 1.55, "bond_order": 0.96, "charge": -0.07, "angle_from_the_leaving_atom": 109}]}, {"point": "saddle 1", "what": "Between the two ends of its descents, Ge8–O12 forms, Ge10–O12 forms, Ge10–Ge8 breaks, O11–O12 breaks and H37 moves from O14 to O11.", "unstable_mode_per_cm": "536i", "that_mode_mostly_changes": ["O11–O12", "Ge8–O12", "Ge10–O12"], "free_energy_at_25_C_kJ_per_mol": {"ωB97M-V": 172.7, "PBE0-D3(BJ)": 148.2, "r²SCAN-D4": 104.7, "LC-ωPBE-D3(BJ)": 203.7, "ωB97M-V in C-PCM": 179.8}, "energy_without_thermal_terms_by_ωB97M-V_kJ_per_mol": 122.2, "centre": "Ge10", "centre's_charge": 0.27, "centre's_neighbours": [{"atoms": "Ge10–Ge8", "group": "GeH(Ge)(Ge)(O), which leaves", "length_ang": 2.615, "bond_order": 0.67, "charge": 0.15}, {"atoms": "Ge10–Ge4", "group": "GeH(Ge)(Ge)", "length_ang": 2.437, "bond_order": 0.98, "charge": 0.04, "angle_from_the_leaving_atom": 108}, {"atoms": "Ge10–O12", "group": "OH(Ge)(O)", "length_ang": 2.384, "bond_order": 0.24, "charge": -0.45, "hydrogen_bonds_accepted": 0, "angle_from_the_leaving_atom": 57}, {"atoms": "Ge10–H30", "group": "H", "length_ang": 1.564, "bond_order": 0.9, "charge": -0.1, "angle_from_the_leaving_atom": 93}, {"atoms": "Ge10–H31", "group": "H", "length_ang": 1.54, "bond_order": 0.95, "charge": -0.07, "angle_from_the_leaving_atom": 123}], "other_changing_bonds": [{"atoms": "Ge8–O12", "length_ang": 2.394, "bond_order": 0.24}, {"atoms": "O11–O12", "length_ang": 1.807, "bond_order": 0.63}]}, {"point": "the products' complex", "molecules": "Ge₁₀H₁₆O + 4 H₂O", "free_energy_at_25_C_kJ_per_mol": {"ωB97M-V": -314.9, "PBE0-D3(BJ)": -302.0, "r²SCAN-D4": -310.1, "LC-ωPBE-D3(BJ)": -313.4, "ωB97M-V in C-PCM": -292.6}, "energy_without_thermal_terms_by_ωB97M-V_kJ_per_mol": -369.6, "centre": "Ge10", "centre's_charge": 0.67, "centre's_neighbours": [{"atoms": "Ge10–Ge8", "group": "GeH(Ge)(Ge)(O), which leaves", "length_ang": 3.324, "bond_order": 0, "charge": 0.56}, {"atoms": "Ge10–Ge4", "group": "GeH(Ge)(Ge)", "length_ang": 2.439, "bond_order": 0.96, "charge": 0.02}, {"atoms": "Ge10–O11", "group": "O(Ge)", "length_ang": 1.837, "bond_order": 0.71, "charge": -0.87, "hydrogen_bonds_accepted": 2}, {"atoms": "Ge10–H30", "group": "H", "length_ang": 1.545, "bond_order": 0.93, "charge": -0.1}, {"atoms": "Ge10–H31", "group": "H", "length_ang": 1.543, "bond_order": 0.95, "charge": -0.08}], "imaginary_modes_counted_as_real_per_cm": ["13i"]}], "barrier": {"at_25_C_kJ_per_mol": {"ωB97M-V": 172.7, "PBE0-D3(BJ)": 148.2, "r²SCAN-D4": 104.7, "LC-ωPBE-D3(BJ)": 203.7, "ωB97M-V in C-PCM": 179.8}, "range_over_the_methods_kJ_per_mol": 99.0, "that_range_as_percent_of_ωB97M-V's_barrier": 57, "by_ωB97M-V_it_runs": "from the separate reactants to saddle 1", "its_parts_by_ωB97M-V_kJ_per_mol": {"energy_in_a_vacuum": 75.7, "the_continuum": 46.5, "zero_point_energy": -3.7, "thermal_enthalpy": 2.0, "minus_T_times_entropy": 52.2}, "the_same_rise_by_the_structures'_B3LYP-D4_kJ_per_mol": 138.9}, "rates": [{"celsius": 25, "barrier_by_ωB97M-V_kJ_per_mol": 172.7, "log10_of_the_rate_per_second_with_1_mol_per_L_of_etchant": {"ωB97M-V": -17.5, "PBE0-D3(BJ)": -13.2, "r²SCAN-D4": -5.5, "LC-ωPBE-D3(BJ)": -22.9, "ωB97M-V in C-PCM": -18.7}, "log10_of_the_dilute_rate_constant_from_the_separate_reactants_by_ωB97M-V_L_per_mol_s": -17.5}, {"celsius": 80, "barrier_by_ωB97M-V_kJ_per_mol": 183.0, "log10_of_the_rate_per_second_with_1_mol_per_L_of_etchant": {"ωB97M-V": -14.2, "PBE0-D3(BJ)": -10.6, "r²SCAN-D4": -4.1, "LC-ωPBE-D3(BJ)": -18.8, "ωB97M-V in C-PCM": -15.3}}], "net_reaction": {"about": "That bond's reaction with the neutral reagent, between separate molecules in the continuum with no explicit water, each at 1 mol/L but for water, which is pure. The path's own products may differ from these, as by taking up water. Against eight measured equilibria, ωB97M-V's net reactions are 28 kJ/mol (109%) too favourable for the four in which HF replaces a borate's OH, and 6 (47%) off on average for the rest.", "smiles": "OO + [GeH2]1[GeH]2[GeH2][GeH]3[GeH2][GeH]1[GeH2][GeH]([GeH2]2)[GeH2]3 >> O + [O]1[GeH2][GeH]2[GeH2][GeH]3[GeH2][GeH]1[GeH2][GeH]([GeH2]2)[GeH2]3", "free_energy_at_25_C_kJ_per_mol": {"ωB97M-V": -325.7, "PBE0-D3(BJ)": -309.8, "r²SCAN-D4": -321.6, "LC-ωPBE-D3(BJ)": -322.2, "ωB97M-V in C-PCM": -318.6}, "energy_without_thermal_terms_by_ωB97M-V_kJ_per_mol": -338.8}, "starts_in_the_search": 8152, "doubts": ["Some of these results are doubtful; see the notes after them."], "series": ["MH₂–M′ in a ten-atom cage, as on a (100) face, in which what changes is the elements", "GeH₂–Ge on an edge of a ten-atom cage cut from germanium and capped with H, as on a (100) face with each etchant"], "structures_ang": {"the separate cluster": ["Ge -1.566 -1.722 1.579", "Ge -0.397 -2.368 -0.465", "Ge -1.221 -1.020 -2.326", "Ge -0.829 1.345 -1.867", "Ge -1.996 1.979 0.180", "Ge -1.174 0.641 2.050", "Ge 1.222 1.018 2.327", "Ge 2.399 0.383 0.285", "Ge 1.996 -1.979 -0.183", "Ge 1.566 1.723 -1.577", "H -3.085 -1.989 1.428", "H -1.077 -2.589 2.766", "H -0.651 -3.872 -0.757", "H -2.734 -1.277 -2.541", "H -0.509 -1.432 -3.639", "H -1.352 2.201 -3.052", "H -3.522 1.771 0.009", "H -1.782 3.486 0.470", "H -1.921 1.045 3.350", "H 1.754 0.193 3.526", "H 1.493 2.508 2.656", "H 3.922 0.628 0.463", "H 2.546 -2.853 0.972", "H 2.758 -2.403 -1.464", "H 1.837 3.226 -1.313", "H 2.324 1.357 -2.878"], "the reactants' complex": ["Ge -3.153 -0.697 -2.128", "Ge -1.147 -1.555 -1.029", "Ge -1.538 -1.546 1.379", "Ge -1.910 0.740 2.150", "Ge -3.910 1.597 1.041", "Ge -3.578 1.589 -1.379", "Ge -1.666 3.007 -1.927", "Ge 0.343 2.151 -0.830", "Ge 0.723 -0.115 -1.651", "Ge -0.032 2.194 1.581", "O 5.075 0.023 0.902", "O 3.851 0.784 0.796", "O 4.575 -2.041 -0.770", "O 2.286 -0.923 2.150", "O 2.276 -3.091 0.411", "H -2.975 -0.730 -3.667", "H -4.372 -1.597 -1.801", "H -0.862 -3.007 -1.502", "H -0.364 -2.207 2.141", "H -2.797 -2.396 1.693", "H -2.125 0.744 3.689", "H -4.217 3.036 1.528", "H -5.140 0.731 1.414", "H -4.851 2.137 -2.081", "H -1.460 3.049 -3.462", "H -1.946 4.463 -1.477", "H 1.557 3.050 -1.191", "H 2.066 -0.683 -1.148", "H 0.815 -0.072 -3.199", "H 1.242 1.787 2.358", "H -0.367 3.644 2.015", "H 4.930 -0.718 0.248", "H 3.210 0.225 1.318", "H 3.759 -2.452 -0.402", "H 4.311 -1.713 -1.643", "H 1.375 -0.617 2.276", "H 2.213 -1.715 1.570", "H 2.307 -3.982 0.793", "H 1.496 -3.090 -0.168"], "saddle 1": ["Ge 1.751 2.919 -2.725", "Ge 0.140 1.359 -3.690", "Ge -2.024 1.830 -2.662", "Ge -1.857 1.249 -0.297", "Ge -0.152 2.612 0.792", "Ge 2.005 2.457 -0.340", "Ge 2.939 0.212 -0.159", "Ge 1.225 -1.366 -0.866", "Ge 0.856 -0.944 -3.281", "Ge -1.311 -1.126 -0.278", "O 0.721 -0.547 3.082", "O 0.419 -0.986 1.355", "O -2.075 -3.132 3.605", "O -1.921 -0.396 3.519", "O 0.239 -3.506 2.207", "H 1.262 4.371 -2.953", "H 3.126 2.792 -3.426", "H 0.055 1.576 -5.226", "H -2.374 3.326 -2.851", "H -3.152 1.007 -3.331", "H -3.219 1.440 0.421", "H -0.631 4.086 0.766", "H -0.013 2.224 2.283", "H 2.979 3.487 0.293", "H 4.171 0.100 -1.092", "H 3.411 -0.117 1.276", "H 1.652 -2.841 -0.653", "H 2.216 -1.193 -3.987", "H -0.159 -1.957 -3.862", "H -1.777 -1.780 -1.620", "H -2.009 -1.957 0.816", "H 1.063 0.335 2.858", "H 0.376 -1.957 1.628", "H -2.036 -3.397 4.537", "H -2.092 -2.140 3.617", "H -2.316 -0.089 2.689", "H -0.937 -0.381 3.354", "H -0.604 -3.460 2.727", "H 0.053 -4.110 1.472"], "the products' complex": ["Ge 3.513 2.181 -0.222", "Ge 3.824 -0.148 0.442", "Ge 3.141 -0.349 2.772", "Ge 0.747 0.080 2.923", "Ge 0.179 2.281 2.032", "Ge 1.138 2.743 -0.163", "Ge 0.057 1.444 -1.917", "Ge 0.213 -0.932 -1.382", "Ge 2.525 -1.646 -0.983", "Ge -0.418 -1.733 1.782", "O -0.881 -1.235 0.075", "O -3.934 -1.803 -3.005", "O -2.841 -2.991 -0.719", "O -2.952 0.510 0.292", "O -4.128 0.867 -2.144", "H 4.064 2.423 -1.649", "H 4.316 3.097 0.735", "H 5.319 -0.540 0.299", "H 3.451 -1.762 3.325", "H 3.925 0.666 3.638", "H 0.289 0.014 4.403", "H 0.705 3.336 3.039", "H -1.360 2.454 1.989", "H 0.948 4.254 -0.461", "H 0.819 1.658 -3.248", "H -1.406 1.878 -2.149", "H -0.450 -1.824 -2.463", "H 2.551 -3.092 -0.434", "H 3.165 -1.687 -2.393", "H 0.437 -3.010 1.623", "H -1.791 -2.086 2.392", "H -2.180 -0.104 0.193", "H -3.561 -2.237 -2.205", "H -3.488 -2.995 0.002", "H -2.140 -2.360 -0.423", "H -3.684 0.788 -1.262", "H -2.577 1.312 0.686", "H -4.015 -0.858 -2.747", "H -3.519 1.407 -2.672"]}, "notes_on_the_results": {"doubts": ["The structures' own method gives a barrier 34 kJ/mol lower, so ωB97M-V's own saddle may lie elsewhere."]}, "run_times": ["search by a learned potential (OrbMol-v2) plus a model of solvation (39 atoms): 1,324 s on 32 vCPUs (Intel Xeon).", "convergence of saddles, with the descents to their ends, by B3LYP-D4 in C-PCM water, in PySCF (39 atoms): 7,043 s on 32 vCPUs (AMD EPYC).", "relaxation of the lowest candidates by B3LYP-D4 in C-PCM water, in PySCF, 2 runs (39 atoms): 4,219 to 4,570 s each on 32 vCPUs (Intel Xeon).", "vibrations by B3LYP-D4 in C-PCM water, in PySCF, 13 runs (26 to 39 atoms): 1,278 to 5,298 s each on 32 vCPUs (AMD EPYC, Intel Xeon).", "search by a learned potential (OrbMol-v2) plus a model of solvation, 3 runs (13 to 27 atoms): 34 to 209 s each on 16 vCPUs (AMD EPYC).", "relaxation of the lowest candidates by B3LYP-D4 in C-PCM water, in PySCF, 2 runs (26 to 27 atoms): 186 to 208 s each on 16 vCPUs (AMD EPYC).", "relaxation of the lowest candidates by B3LYP-D4 in C-PCM water, in PySCF, 3 runs (3 to 13 atoms): 17 to 130 s each on 4 vCPUs (AMD EPYC).", "vibrations by B3LYP-D4 in C-PCM water, in PySCF, 3 runs (3 to 13 atoms): 7 to 184 s each on 4 vCPUs (AMD EPYC, Intel Xeon).", "search by a learned potential (OrbMol-v2) plus a model of solvation, 2 runs (3 to 4 atoms): 10 to 60 s each on 4 vCPUs (AMD EPYC).", "def2-TZVPD single points in PySCF, in four functionals in SMD water, and in ωB97M-V also in C-PCM and a vacuum, 3 runs (39 atoms): 850 to 1,541 s each on 32 vCPUs (AMD EPYC, Intel Xeon).", "def2-TZVPD single points in PySCF, in four functionals in SMD water, and in ωB97M-V also in C-PCM and a vacuum (26 atoms): 1,118 s on 8 vCPUs (AMD EPYC).", "def2-TZVPD single points in PySCF, in four functionals in SMD water, and in ωB97M-V also in C-PCM and a vacuum, 3 runs (3 to 13 atoms): 18 to 108 s each on 4 vCPUs (AMD EPYC, Intel Xeon).", "def2-TZVPD single points in PySCF, in four functionals in SMD water, and in ωB97M-V also in C-PCM and a vacuum (27 atoms): 882 s on 16 vCPUs (AMD EPYC)."]}